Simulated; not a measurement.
{"formula": "Tc", "space_group": "P6_3/mmc", "property": "sound speeds, the Debye temperature, and rough estimates of the thermal conductivity", "method": {"name": "Christoffel's equation for sound, starting from the crystal as relaxed in vdW-DF3-opt2", "program": "VASP 6.6.1", "run_in": "vdW-DF3-opt2", "by_quantity": ["Debye temperature, longitudinal speed of sound, transverse speed of sound: vdW-DF3-opt2, from the elastic constants"], "in_general": "The elastic constants, from strained cells in the ground state's own method, give the speeds and the Debye temperature. Cahill's model gives the conductivity of a glass, and Slack's formula a rough one for the crystal, with no scattering calculated and the anharmonicity guessed from Poisson's ratio. In our test on 51 measured crystals, with r²SCAN's elastic constants, Slack's was typically off by a factor of 2.6, either way. The ground state's own program gives the stresses. Our own scripts fit the elastic constants to them, and apply the published formulas."}, "values": {"longitudinal_sound_speed_of_a_polycrystal_in_km/s": 6.65, "shear_sound_speed_of_a_polycrystal_in_km/s": 3.55, "Debye_mean_of_the_sound_speeds_in_km/s": 3.96, "highest_sound_speed_in_any_direction_in_km/s": 7.07, "lowest_sound_speed_in_any_direction_in_km/s": 3.42, "acoustic_impedance_of_a_polycrystal_in_MRayl": 76.0, "Debye_temperature_from_the_elastic_constants_in_K": 487, "least_lattice_thermal_conductivity_at_300_K_by_Cahill's_model_in_W/(m_K)": 1.09, "lattice_thermal_conductivity_at_300_K_by_Slack's_formula_in_W/(m_K)": null}, "structure": {"cell": {"a": 2.739, "c": 4.38}, "sites": [["Tc", "2c", "1/3", "2/3", 0.25]], "relaxed_in": "vdW-DF3-opt2", "starting_structure": "a measured one from the Crystallography Open Database"}, "notes_on_the_results": {"notes": ["Sound, from the elastic constants by VASP's vdW-DF3-opt2: in a polycrystal 6.65 km/s lengthwise and 3.55 in shear, from a bulk modulus of 313 GPa, a shear modulus of 144 GPa and a density of 11.43 g/cm³. Its acoustic impedance is 76.0 MRayl.", "The three waves' speeds in km/s are 6.68, 3.45 and 3.42 along a; 7.07, 3.42 and 3.42 along c. Over all directions they range from 3.42 to 7.07.", "Debye temperature: 487 K, from a mean speed of 3.96 km/s, which is over the single crystal's directions and weights the slowest waves most.", "Cahill's model gives 1.09 W/(m K) at 300 K for the conductivity that its lattice would have as a glass, which is roughly the least that it could have.", "In vdW-DF3-opt2 it is a metal, whose electrons carry and scatter heat, so Slack's estimate is left out."]}, "run_times": {"this_calculation": ["The learned potential PET-OMat, finite-difference Hessian to precondition DFT's relaxation, 4 runs (2 atoms): 1 to 9 s each on 4 vCPUs (AMD EPYC), summing to 19 s.", "VASP, vdW-DF3-opt2 relaxation in a fixed cell for the elastic constants, 4 runs (2 atoms, 17,100 k-points): from 72 s (1 step) to 39 min (9 steps) on 16 vCPUs, summing to 74 min.", "Together these used 20 vCPU-hours."]}}